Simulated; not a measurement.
{"formula": "Y4ZnSe2S", "space_group": "P2/m", "property": "Bader charges", "method": {"name": "r²SCAN, with Bader's analysis of the density", "program": "our DFT code", "known_error": "In our tests on over 100 crystals, our DFT code's and VASP's mean charges of an element differed by 0.01 e in the median, and by about 0.3 e at most, in perchlorates, where our DFT code's match a calculation with all the electrons."}, "notes": ["Sites are numbered by element in the order of the structure's list, and are given only where an element's atoms differ by 0.05 e or more.", "A Bader charge is not an oxidation state: in a salt it's usually smaller, and in an alloy it also counts how the atoms share the space.", "Our own script averages the atoms' charges, and gives any maximum of the density on a bond between two like atoms of a non-metal or metalloid to those atoms.", "Electrons between the atoms, as in an electride, count as an atom's unless the density has a maximum there."], "values": {"mean_charges_e": {"Y": 1.69, "Zn": -2.02, "Se": -1.55, "S": -1.66}, "charges_of_unlike_sites_e": {"Y1": 1.72, "Y2": 1.66}, "mean_basin_volumes_Å3": {"Y": 16.3, "Zn": 31.7, "Se": 31.8, "S": 28.4}}, "structure": {"cell": {"a": 7.068, "b": 3.96, "c": 7.119, "beta": 108.46}, "sites": [["Y", "2m", 0.2525, 0, 0.7654], ["Y", "2n", 0.2459, 0.5, 0.2404], ["Zn", "1a", 0, 0, 0], ["Se", "1f", 0, 0.5, 0.5], ["Se", "1g", 0.5, 0, 0.5], ["S", "1e", 0.5, 0.5, 0]], "relaxed_in": "r²SCAN", "starting_structure": "a calculated one from the Alexandria database"}, "ground_state": {"method": "r²SCAN", "program": "our DFT code", "energy_above_hull_meV_per_atom": 24, "magnetic_order": "none"}, "run_times": {"this_property": ["Our DFT code, r²SCAN single point with Bader charges (8 atoms, 480 k-points): 14 s on 16 vCPUs (AMD EPYC)."]}}